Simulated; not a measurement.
{"formula": "C6H12MnN8O4", "space_group": "P-1", "property": "altermagnetism and spin splitting", "method": {"name": "r²SCAN+rVV10", "program": "dft", "known_error": "Its classing of a given order agreed with a second analysis for all 137 antiferromagnets in our tests, so it is as sure as the calculated order and structure."}, "notes": ["In the calculated order, spins are parallel out to 5.42 Å, and opposed in all of the Mn–Mn pairs at 7.50 Å and in half at 8.19 Å. The real crystal's pattern can be another.", "The remaining notes are on the crystal's structure and ground state.", "r²SCAN makes azides too stable beside N₂. So an azide can seem stable though the real one would release energy by giving off N₂.", "Without a U, the gap in r²SCAN+rVV10 of a compound with moments on an open d shell can be several times too narrow.", "r²SCAN+rVV10 can choose the wrong magnetic order, or give one to a crystal that really has none."], "caution": "The crystal's structure or ground state is in some doubt; see the notes after the results.", "values": {"is_altermagnet": false, "largest_spin_moment_within_a_sphere_μB": 4.08}, "structure": {"cell": {"a": 5.418, "b": 8.188, "c": 7.5, "alpha": 62.84, "beta": 88.95, "gamma": 87.11}, "sites": [["Mn", "1a", 0, 0, 0], ["C", "2i", 0.1612, 0.5067, 0.3516], ["C", "2i", 0.212, 0.3966, 0.5508], ["C", "2i", 0.3227, 0.5142, 0.1875], ["O", "2i", 0.1075, 0.2774, 0.8844], ["O", "2i", 0.2807, 0.9152, 0.2263], ["N", "2i", 0.0543, 0.388, 0.697], ["N", "2i", 0.1647, 0.7962, 0.6227], ["N", "2i", 0.2099, 0.8784, 0.7086], ["N", "2i", 0.2562, 0.9608, 0.7983], ["H", "2i", 0.3828, 0.6537, 0.0966], ["H", "2i", 0.2322, 0.8823, 0.3655], ["H", "2i", 0.2205, 0.4749, 0.0896], ["H", "2i", 0.3778, 0.3088, 0.602], ["H", "2i", 0.4413, -0.0262, 0.2049], ["H", "2i", 0.4841, 0.421, 0.2489]], "relaxed_in": "r²SCAN+rVV10", "starting_structure": "a measured one from the Crystallography Open Database"}, "ground_state": {"method": "r²SCAN+rVV10", "program": "dft", "energy_above_hull_meV_per_atom": 356, "magnetic_order": "antiferromagnetic"}, "notes_on_the_results": {"notes": ["It isn't an altermagnet, since a translation takes one spin's atoms to the other's, which makes the two spins' bands the same at every k-point. None of the orders that were searched is one.", "The remaining notes are on the crystal's structure and ground state.", "The crystal's relaxation moved far from the starting structure.", "Its volume ends 5% smaller than in the measured structure from which it began. The calculation leaves out thermal and zero-point expansion."]}}